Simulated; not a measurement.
{"material": "amorphous Ge₁₄Se₈₆", "nominal_atomic_percent": {"Ge": 14.0, "Se": 86.0}, "how_its_cells_were_made": "A learned potential (a NEP) cooled 6 melts of about 100 atoms (starting temperature 1200 K) at 0.7 K/ps, under 0.3 GPa, and another, PET-MAD, annealed them. VASP, in r²SCAN+rVV10 without spin, then relaxed each glass's atoms and volume at 0 K. The melts were cooled under a load, which was chosen to bring six trial glasses near their measured densities. So fast a quench leaves more disorder than a real glass has, and the composition may really crystallise or unmix.", "cell": "Number 1 of 6. One cell's values scatter about the glass's.", "atoms_in_the_cell": {"Ge": 14, "Se": 86}, "structure": {"method": "A learned potential's quench, last relaxed in r²SCAN+rVV10 by our DFT code.", "cubic_cell_side_angstrom": 14.575, "positions_angstrom": {"Ge": [[8.56, 4.48, 14.39], [9.36, 12.37, 11.34], [1.36, 4.57, 12.97], [12.73, 0.06, 0.78], [10.62, 2.24, 0.48], [1.17, 13.77, 2.64], [2.13, 13.59, 8.57], [8.77, 8.23, 4.49], [12.66, 6.84, 8.2], [13.55, 5.44, 11.23], [9.41, 0.9, 9.5], [7.26, 11.18, 3.54], [1.19, 1.89, 6.79], [6.86, 13.46, 8.61]], "Se": [[7.77, 11.29, 5.89], [13.93, 6.24, 4.89], [3.29, 8.45, 13.94], [3.37, 3.72, 12.09], [4.55, 8.29, 5.02], [13.29, 7.19, 0.02], [7.95, 4.86, 4.87], [2.33, 6.11, 1.71], [4.55, 0.58, 12.41], [2.06, 10.24, 12.87], [3.05, 0.4, 6.85], [3.27, 13.28, 11.88], [9.47, 6.13, 3.57], [5.51, 7.16, 9.21], [10.19, 3.4, 13.02], [2.36, 13.5, 0.61], [3.11, 4.16, 9.76], [13.76, 14.2, 13.27], [1.68, 4.12, 0.74], [8.57, 5.68, 6.97], [11.66, 9.72, 6.32], [2.98, 7.39, 6.55], [2.2, 12.58, 4.41], [13.45, 13.13, 2.49], [14.32, 1.41, 8.63], [10.38, 9.96, 4.32], [5.27, 2.29, 4.46], [2.49, 4.6, 4.62], [10.68, 6.99, 9.49], [7.15, 8.9, 2.89], [6.64, 8.98, 12.39], [0.9, 11.74, 7.75], [8.81, 6.82, 0.11], [5.15, 4.84, 8.92], [5.2, 14.19, 2.87], [13.98, 3.38, 12.32], [10.76, 2.66, 8.64], [6.29, 14.07, 13.69], [12.84, 2.36, 1.34], [7.91, 11.67, 0.31], [4.55, 7.87, 12.06], [14.01, 12.49, 6.04], [4.85, 4.68, 4.64], [8.97, 3.28, 1.82], [6.53, 0.59, 1.12], [13.79, 4.92, 8.97], [11.53, 6.65, 11.69], [1.19, 0.58, 13.98], [1.47, 10.35, 4.06], [13.11, 9.35, 13.65], [1.23, 0.46, 10.22], [8.84, 0.96, 4.41], [11.86, 6.2, 6.06], [7.86, 7.93, 6.69], [13.81, 9.38, 10.45], [10.56, 14.43, 11.31], [12.66, 11.38, 10.37], [8.32, 7.37, 12.42], [7.06, 12.35, 10.74], [6.35, 3.98, 13.68], [11.86, 12.01, 6.85], [11.69, 1.51, 6.79], [7.4, 1.67, 10.53], [0.81, 6.72, 12.12], [5.77, 12.08, 6.99], [10.39, 10.73, 9.99], [9.0, 13.96, 7.74], [3.8, 12.34, 9.75], [10.61, 2.39, 4.91], [1.53, 1.47, 3.22], [12.02, 7.49, 1.96], [8.92, 12.39, 2.35], [3.52, 8.3, 8.6], [14.4, 1.73, 4.81], [14.13, 8.73, 8.17], [5.81, 1.03, 8.92], [5.18, 11.87, 2.63], [7.02, 1.57, 5.86], [9.54, 11.03, 13.34], [3.19, 9.03, 3.2], [4.69, 6.43, 1.26], [0.38, 10.59, 14.42], [1.86, 4.17, 6.87], [5.54, 4.25, 1.31], [13.65, 8.11, 3.54], [10.41, 14.46, 0.4]]}}, "density": {"method": "The volume that VASP's r²SCAN+rVV10 gave after the learned potential's quench.", "known_error": "It was about 4% under the measured density in 32 chalcogenide glasses and films.", "g_per_cm3": 4.19}, "thermal_conductivity": {"method": "Calculated by the harmonic theory of Allen and Feldman, in r²SCAN+rVV10 without spin, by our plane-wave PAW DFT code. That relaxed the cell's atoms again at its volume, to 0.003 eV/Å, and found its force constants by perturbation theory, at 300 eV and Γ. They were interpolated to 4×4×4 wavevectors, with the long-ranged forces of the Born charges. A mode's diffusivity sums its couplings to the others by the heat flux, and we gave that sum's delta function a Gaussian's standard deviation of 0.36 meV, which is four spacings of the lower half of the modes. The modes have Bose–Einstein statistics, and the structure is frozen at every temperature. Anharmonicity, the long free paths of sound waves, any electrons' heat and a film's interfaces are left out.", "known_error": "It usually reads low, and it failed its check on changes. For about 35 chalcogenide glasses and films at room temperature, it gave a median of about 0.75 of the measured value, and 0.6 to 1.15 for eight in ten. Most bulk selenides read about 0.7, as did Ge₂Sb₂Te₅, the best-measured film, while one laboratory's films and two Te-rich glasses mostly read high. It followed the changes among bulk Ge–Ga–Se glasses, but among like tellurides it did worse than assuming none. Other temperatures are unchecked, and many such glasses soften or crystallise below 600 K.", "cautions": ["Some of these results are doubtful; see the notes after them."], "at_300_k_w_per_m_k": 0.132, "along_x_y_and_z_at_300_k_w_per_m_k": [0.133, 0.108, 0.155], "by_temperature_w_per_m_k": {"100 K": 0.121, "150 K": 0.128, "200 K": 0.13, "250 K": 0.132, "300 K": 0.132, "400 K": 0.133, "500 K": 0.134, "600 K": 0.134}, "notes_on_the_results": {"cautions": ["In this cell, some interpolated modes away from Γ are imaginary, and are left out."]}}, "dielectric_response": {"method": "Perturbation theory in r²SCAN+rVV10 by our DFT code, on one shifted k-point, with the ions' part from the harmonic modes at Γ. One soft mode can dominate that part in a cell.", "known_error": "These weren't checked against measurements, and defect levels in a quenched cell's gap can inflate them. In 99 chalcogenide cells the electronic constant was a median 6% above that of a method in VASP, and the static one 9%.", "electronic_dielectric_constant": 6.97, "static_dielectric_constant": 9.95, "mean_born_charges_e": {"Ge": 2.38, "Se": -0.39}}, "run_times": ["r²SCAN+rVV10 relaxation, perturbation theory with a field and Allen–Feldman sums in our DFT code (100 atoms): 1,409 s on 16 vCPUs (AMD EPYC)."]}